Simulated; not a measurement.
{"material": "A free film of rutile (P4₂/mnm) GeO2 with (110) faces, 6 layers of cations thick, in a 2×1 cell, at its crystal's own lattice, bare, doped with 1 × (1 Hf for Ge) in the cell", "series": ["A free film of rutile (P4₂/mnm) GeO2 with (110) faces, 6 layers of cations thick, in a 2×1 cell, at its crystal's own lattice, bare, doped with 1 × (a dopant's neutral group) in the cell. What changes is the dopant.", "A free film of a compound in the phase rutile (P4₂/mnm) with (110) faces, 6 layers of cations thick, in a 2×1 cell, at its crystal's own lattice, bare, doped with 1 × (1 Hf for the host's cation) in the cell. What changes is the compound."], "method": "Plane-wave PAW DFT in VASP 6.6.1, with static nuclei and a 600 eV cutoff, on a neutral periodic film of Ge23HfO48 with 14 Å of vacuum and a dipole correction. It was cut from the crystal's r²SCAN+rVV10 structure (indexed on a cell of 4.404, 4.404 and 2.875 Å at 90.0°, 90.0° and 90.0°), with a face of 5.749 × 6.228 Å at 90.0°. Energies are on a 3×3 k-mesh. Levels are on a 3×4 one with Γ, which can miss a band's edge, and so are HSE06's energies, as differences from r²SCAN+rVV10's. One-shot HSE06 is HSE06's energy and levels on r²SCAN+rVV10's orbitals, without self-consistency. There is no vibrational energy, substrate or electrode. The cell has 24 cation sites, 4 in each layer, so the dopants aren't dilute. At each depth the learned potential PET-MAD, with an electrostatic term of ours, searched their sites and surroundings, from the undoped film's r²SCAN+rVV10 structure. The dopants stay in the named layers of cations, or for an anion beside them, and anything that only balances their charge may lie about a layer further. The middle is only 2 layers under a face's, so it isn't the bulk. It is both central layers, which dopants may share, so the sign of the vacuum's step there can depend on which the search took. r²SCAN+rVV10 relaxed the lowest few, with every atom free and steps from PET-MAD, and the other functionals' values are single points on the lowest that keeps the phase, or failing that the lowest. For the solution energy the undoped film takes up 1 cation of monoclinic HfO2 and gives off 1 cation of rutile GeO2. By our own mark, a doped film keeps its phase if the bonds of the half of its cations that lie furthest from the dopants are, as vectors, within 0.16 Å of the undoped film's on average.", "known_errors": ["r²SCAN+rVV10's segregation energies, against 4 estimated from annealed surfaces (Y in ZrO2 and Al2O3, Ca in MgO and Mg in Al2O3): 143% off on average (our mark is 50%), and 3 are too large in size; 4 of 4 have the right sign. This missed our marks. Their trends across dopants, and the solution energies, are unchecked.", "The crystals' ionisation energies in HSE06, one-shot or self-consistent, against 9 from photoemission on oxides and GaN: 7% off on average (our mark is 10%), and 3 are too large in size; the changes between them are 71% off (mark 50%), and 24 of 27 go the right way. This missed our marks.", "A search with twice the effort, from another seed, found a lower form, by over 0.05 eV a cell, in 3 of 35 of the dopants' depths that keep their phase. The largest gain was 1.05 eV a cell, or 70% of their mean solution energy.", "In PBEsol, Quantum ESPRESSO's energies for each area differ from VASP's by 1.1% on average, in 82 of our bare films.", "On average over the 15 of our bare GeO2 films that had both, one-shot HSE06 differs from self-consistent HSE06 by 0.5% in the energy for each area, +0.01 eV (+0.1%) in the ionisation energy and -0.02 eV (-0.6%) in the gap.", "A dopant's own empty level may be further off. One-shot gaps are wider than self-consistent ones by 10% in TiO2, 32% in CeO2, and within 5% of them in our other compounds that had both.", "A doped film often has several nearly tied forms, and which is lowest can change the vacuum's step by 1 eV, or as much as its whole size."], "thickness_at_the_crystal's_density_nm": 1.87, "segregation_energy_eV_per_Hf": {"about": "The film's energy with the dopants there, over that with them in its middle.", "in the top layer": {"r²SCAN+rVV10": -0.227, "r²SCAN": -0.214, "PBEsol": -0.176, "LDA": -0.243, "one-shot HSE06": -0.232, "methods_agree_on_the_sign": "yes"}, "in the second layer": {"r²SCAN+rVV10": -0.186, "r²SCAN": -0.185, "PBEsol": -0.167, "LDA": -0.16, "one-shot HSE06": -0.201, "methods_agree_on_the_sign": "yes"}}, "about_the_edges": "Against the vacuum beside each face. The film's own edges are its last filled and first empty levels, wherever in the film they lie.", "the_undoped_film's_own_edges_eV": {"r²SCAN+rVV10": {"top": {"ionisation_energy": 8.2, "electron_affinity": 6.05}, "bottom": {"ionisation_energy": 8.2, "electron_affinity": 6.05}, "gap": 2.15}, "one-shot HSE06": {"top": {"ionisation_energy": 9.08, "electron_affinity": 5.75}, "bottom": {"ionisation_energy": 9.08, "electron_affinity": 5.74}, "gap": 3.34}}, "about_the_sites": "Coordinations are Hoppe's effective ones, with their weighted bond lengths, and charges are Bader's.", "with_the_dopants": {"in the top layer": {"search": "PET-MAD relaxed 175 starts, of which 0 left the phase, and r²SCAN+rVV10 relaxed 3. Of PET-MAD's starts, 1 came from the forms that like dopants or hosts take. The others ended +0.06 and +0.06 eV from this one.", "r²SCAN+rVV10_change_in_the_bonds_far_from_them_A": 0.0, "that_change_in_each_layer_from_the_top_A": [0.14, 0.04, 0.01, 0.01, 0.0, 0.0], "solution_energy_eV_per_Hf": {"r²SCAN+rVV10": 1.308, "r²SCAN": 1.314, "PBEsol": 1.341, "LDA": 1.221, "one-shot HSE06": 1.215, "methods_agree_on_the_sign": "yes"}, "change_from_the_undoped_film_in_the_top's_vacuum_over_the_bottom's_eV": {"r²SCAN+rVV10": -0.24, "r²SCAN": -0.24, "PBEsol": -0.2, "LDA": -0.21}, "the_film's_own_edges_eV": {"r²SCAN+rVV10": {"top": {"ionisation_energy": 7.87, "electron_affinity": 5.85}, "bottom": {"ionisation_energy": 8.11, "electron_affinity": 6.09}, "gap": 2.02}, "one-shot HSE06": {"top": {"ionisation_energy": 8.71, "electron_affinity": 5.52}, "bottom": {"ionisation_energy": 8.95, "electron_affinity": 5.76}, "gap": 3.19}}, "r²SCAN+rVV10_sites": [{"what": "Hf", "depth_under_the_top_layer_A": -0.35, "coordination": 5.4, "bond_A": 2.002, "bader_charge_e": 2.58}]}, "in the second layer": {"search": "PET-MAD relaxed 175 starts, of which 0 left the phase, and r²SCAN+rVV10 relaxed 2. Of PET-MAD's starts, 1 came from the forms that like dopants or hosts take. The others ended +0.30 eV from this one.", "r²SCAN+rVV10_change_in_the_bonds_far_from_them_A": 0.0, "that_change_in_each_layer_from_the_top_A": [0.05, 0.09, 0.02, 0.01, 0.0, 0.01], "solution_energy_eV_per_Hf": {"r²SCAN+rVV10": 1.349, "r²SCAN": 1.342, "PBEsol": 1.35, "LDA": 1.304, "one-shot HSE06": 1.246, "methods_agree_on_the_sign": "yes"}, "change_from_the_undoped_film_in_the_top's_vacuum_over_the_bottom's_eV": {"r²SCAN+rVV10": -0.07, "r²SCAN": -0.07, "PBEsol": -0.06, "LDA": -0.06}, "the_film's_own_edges_eV": {"r²SCAN+rVV10": {"top": {"ionisation_energy": 8.14, "electron_affinity": 5.97}, "bottom": {"ionisation_energy": 8.21, "electron_affinity": 6.04}, "gap": 2.17}, "one-shot HSE06": {"top": {"ionisation_energy": 9.02, "electron_affinity": 5.66}, "bottom": {"ionisation_energy": 9.09, "electron_affinity": 5.73}, "gap": 3.36}}, "r²SCAN+rVV10_sites": [{"what": "Hf", "depth_under_the_top_layer_A": 3.08, "coordination": 5.9, "bond_A": 2.018, "bader_charge_e": 2.66}]}, "in the middle": {"search": "PET-MAD relaxed 175 starts, of which 0 left the phase, and r²SCAN+rVV10 relaxed 2. Of PET-MAD's starts, 1 came from the forms that like dopants or hosts take. The others ended +0.08 eV from this one.", "r²SCAN+rVV10_change_in_the_bonds_far_from_them_A": 0.01, "that_change_in_each_layer_from_the_top_A": [0.01, 0.02, 0.09, 0.03, 0.01, 0.01], "solution_energy_eV_per_Hf": {"r²SCAN+rVV10": 1.535, "r²SCAN": 1.527, "PBEsol": 1.516, "LDA": 1.464, "one-shot HSE06": 1.447, "methods_agree_on_the_sign": "yes"}, "change_from_the_undoped_film_in_the_top's_vacuum_over_the_bottom's_eV": {"r²SCAN+rVV10": -0.03, "r²SCAN": -0.04, "PBEsol": -0.04, "LDA": -0.03}, "the_film's_own_edges_eV": {"r²SCAN+rVV10": {"top": {"ionisation_energy": 8.16, "electron_affinity": 5.98}, "bottom": {"ionisation_energy": 8.19, "electron_affinity": 6.01}, "gap": 2.18}, "one-shot HSE06": {"top": {"ionisation_energy": 9.04, "electron_affinity": 5.67}, "bottom": {"ionisation_energy": 9.07, "electron_affinity": 5.7}, "gap": 3.37}}, "r²SCAN+rVV10_sites": [{"what": "Hf", "depth_under_the_top_layer_A": 6.41, "coordination": 6.0, "bond_A": 2.012, "bader_charge_e": 2.67}]}}, "r²SCAN+rVV10_structure_with_the_dopants_in_the_top_layer": {"cell_A": [[5.749, 0.0, 0.0], [0.0, 6.228, 0.0], [0.0, 0.0, 32.3]], "fractional_positions": {"O": "0.9706 0.9984 0.7835; 0.5291 0.9984 0.7835; 0.2499 0.3336 0.7467; 0.7499 0.3220 0.7442; 0.7499 0.6926 0.7411; 0.2499 0.6886 0.7386; 0.5114 0.0137 0.7025; 0.9884 0.0137 0.7025; 0.9990 0.4956 0.6778; 0.5007 0.4956 0.6778; 0.2499 0.8052 0.6441; 0.7499 0.8032 0.6426; 0.2499 0.1973 0.6423; 0.7499 0.1987 0.6403; 0.0013 0.5036 0.6032; 0.4985 0.5036 0.6032; 0.0008 0.9974 0.5844; 0.4990 0.9974 0.5844; 0.7499 0.3058 0.5456; 0.2499 0.3057 0.5454; 0.7499 0.6933 0.5450; 0.2499 0.6934 0.5447; 0.9996 0.0004 0.5092; 0.5002 0.0004 0.5092; 0.9998 0.4988 0.4855; 0.5001 0.4988 0.4855; 0.2500 0.8056 0.4496; 0.7500 0.8056 0.4496; 0.2500 0.1935 0.4495; 0.7500 0.1935 0.4495; 0.0001 0.4998 0.4104; 0.4999 0.4998 0.4104; 0.0001 0.9997 0.3914; 0.5000 0.9997 0.3914; 0.7501 0.6965 0.3524; 0.2501 0.6965 0.3524; 0.7501 0.3034 0.3524; 0.2501 0.3034 0.3524; 0.0001 0.0000 0.3166; 0.5001 0.0000 0.3166; 0.5001 0.5002 0.2922; 0.0001 0.5002 0.2922; 0.2501 0.8146 0.2519; 0.7501 0.8146 0.2519; 0.2501 0.1860 0.2519; 0.7501 0.1860 0.2519; 0.5001 0.5004 0.2165; 0.0001 0.5004 0.2165", "Hf": "0.2499 0.0075 0.7516", "Ge": "0.7499 0.0065 0.7445; 0.5017 0.5063 0.7332; 0.9980 0.5063 0.7332; 0.9983 0.0023 0.6454; 0.5014 0.0023 0.6454; 0.2499 0.5013 0.6394; 0.7499 0.5005 0.6389; 0.7499 0.9994 0.5474; 0.2499 0.9993 0.5471; 0.0001 0.4998 0.5437; 0.4998 0.4998 0.5437; 0.9999 0.9996 0.4509; 0.5000 0.9996 0.4509; 0.2500 0.4995 0.4476; 0.7500 0.4995 0.4475; 0.7501 0.0000 0.3552; 0.2501 0.0000 0.3552; 0.0001 0.5000 0.3497; 0.5001 0.5000 0.3497; 0.0001 0.0003 0.2608; 0.5001 0.0003 0.2608; 0.2501 0.5003 0.2497; 0.7501 0.5003 0.2497"}}, "run_times": ["a crystal's r²SCAN+rVV10 relaxation in VASP, with steps from PET-MAD, 2 runs (6 to 12 atoms): 347 to 612 s each on 16 vCPUs (AMD EPYC, Intel Xeon).", "a search of the faces with the learned potential PET-MAD, 4 runs (36 to 72 atoms): 103 to 192 s each on 16 vCPUs (AMD EPYC, Intel Xeon).", "a film's r²SCAN+rVV10 relaxation in VASP, with steps from PET-MAD (36 atoms): 1,713 s on 16 vCPUs (AMD EPYC).", "a film's r²SCAN+rVV10 relaxation in VASP, with steps from PET-MAD, 14 runs (72 atoms): 804 to 2,464 s each on 32 vCPUs (AMD EPYC, Intel Xeon).", "a search of the dopants' sites with the learned potential PET-MAD, 6 runs (72 atoms): 77 to 141 s each on 32 vCPUs (AMD EPYC, Intel Xeon).", "a search of the dopants' sites with the learned potential PET-MAD, 3 runs (72 atoms): 15 to 25 s each on 8 vCPUs (AMD EPYC, Intel Xeon).", "a film's single points in VASP, in r²SCAN+rVV10, r²SCAN, PBEsol and the LDA, with Bader's charges by critic2, 4 runs (72 atoms): 1,899 to 2,288 s each on 32 vCPUs (AMD EPYC).", "a film's one-shot HSE06 single point in VASP, after one in r²SCAN+rVV10, 4 runs (72 atoms): 2,198 to 6,150 s each on 32 vCPUs (AMD EPYC, Intel Xeon).", "a crystal's single points in VASP, in r²SCAN+rVV10, r²SCAN, PBEsol and the LDA, with Bader's charges by critic2 (12 atoms): 456 s on 8 vCPUs (AMD EPYC).", "a crystal's one-shot HSE06 single point in VASP, after one in r²SCAN+rVV10, 3 runs (6 to 12 atoms): 287 to 627 s each on 16 vCPUs (AMD EPYC, Intel Xeon).", "a crystal's single points in VASP, in r²SCAN+rVV10, r²SCAN, PBEsol and the LDA, with Bader's charges by critic2, 2 runs (6 to 12 atoms): 267 to 368 s each on 16 vCPUs (AMD EPYC)."]}